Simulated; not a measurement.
{"series": "Sn in place of Ru at the grain boundaries of RuAl (CsCl type)", "what_changes": "the boundary", "about": "These values are gathered from the members' own records, and the series may have further members that aren't given here. A pair of members is compared in the methods that have both. The methods disagree on it if two put it in opposite orders, each by more than any stated margin, and it's otherwise too close to tell if one is within that margin. Signs are counted likewise. A percentage is null where the mean size is within the margin. Agreement between methods doesn't show that they're right.", "quantities": [{"quantity": "segregation energy, in eV: the guest's lowest form at the boundary less its lowest in the bulk, so negative where it's bound", "methods_and_checks": ["r²SCAN relaxations, from a learned potential's search, with the other methods as single points on those structures, scaled to their own lattices. They're at 0 K, with one guest in a small periodic cell. A guest is kept to its named sort of site, in the bulk too, though it may prefer another. In our tests on 6 cases in conducting compounds, twice the area moved the lowest segregation energy by 0.03 eV on average (3% of the mean size, and at most 0.05 eV), and the change in the work of separation by 0.02 eV on average (2% of the mean size, and at most 0.03 eV). Harder searches on other potentials found a form over 0.05 eV lower, in the bulk or at the boundary, in 1 of 20 random cases, and on the faces in 1 of 20. The wider cells were of NiAl, RuAl and TiN, the searches were in those, ZrN and TaN, and neither had a silicide or an antisite. The perfect crystal's energy, from which a segregation energy counts, is corrected to a cell of 432 sites, by r²SCAN's change there, in every method. Too few measurements could be compared to pass or fail our segregation energies in conducting compounds. Against the only one, a loosely measured free energy in NiAl, r²SCAN bound the guest too strongly, by 438% of the measured size."], "members": [{"member": "Σ3 (112)[1-10] symmetric tilt boundary", "note": "In r²SCAN, at the boundary, the cell without the guest is magnetic, which may be an artefact.", "r²SCAN": -0.5, "PBEsol": -0.57, "RPBE": -0.52}, {"member": "Σ5 (310)[001] symmetric tilt boundary", "r²SCAN": -0.87, "PBEsol": -0.97, "RPBE": -0.94}, {"member": "Σ3 (111)[1-10] symmetric tilt boundary", "r²SCAN": -0.03, "PBEsol": -0.16, "RPBE": -0.11}], "agreement": {"margin": 0.05, "all methods": {"on_each_member's_sign": {"agree": 2, "disagree": 0, "too_close_to_tell": 1}, "on_each_pair's_order": {"agree": 3, "disagree": 0}}, "PBEsol against r²SCAN": {"on_each_member's_sign": {"agree": 2, "disagree": 0, "too_close_to_tell": 1}, "on_each_pair's_order": {"agree": 3, "disagree": 0}, "mean_difference": -0.1, "mean_absolute_difference_as_percent_of_the_mean_size": 21.4, "mean_absolute_difference_in_changes_between_members_as_percent_of_their_mean_size": 7.1}, "RPBE against r²SCAN": {"on_each_member's_sign": {"agree": 2, "disagree": 0, "too_close_to_tell": 1}, "on_each_pair's_order": {"agree": 3, "disagree": 0}, "mean_difference": -0.0567, "mean_absolute_difference_as_percent_of_the_mean_size": 12.1, "mean_absolute_difference_in_changes_between_members_as_percent_of_their_mean_size": 7.1}}}, {"quantity": "change in the ideal work of separation, in eV for each guest, when the boundary is parted into two free faces, with the guest in its lowest form on or just under either face", "methods_and_checks": ["r²SCAN relaxations, from a learned potential's search, with the other methods as single points on those structures, scaled to their own lattices. They're at 0 K, with one guest in a small periodic cell. A guest is kept to its named sort of site, in the bulk too, though it may prefer another. In our tests on 6 cases in conducting compounds, twice the area moved the lowest segregation energy by 0.03 eV on average (3% of the mean size, and at most 0.05 eV), and the change in the work of separation by 0.02 eV on average (2% of the mean size, and at most 0.03 eV). Harder searches on other potentials found a form over 0.05 eV lower, in the bulk or at the boundary, in 1 of 20 random cases, and on the faces in 1 of 20. The wider cells were of NiAl, RuAl and TiN, the searches were in those, ZrN and TaN, and neither had a silicide or an antisite. Too few measurements could be compared to pass or fail our changes to cohesion in conducting compounds. r²SCAN had the right sign for 0 of 2 guests that mechanical tests find to strengthen NiAl's boundaries, or for 2 of 2 with the guest left where the cut finds it. No other compound was checked."], "members": [{"member": "Σ3 (112)[1-10] symmetric tilt boundary", "note": "In r²SCAN, at the boundary, the cell without the guest is magnetic, which may be an artefact. In r²SCAN, on the faces, the cell without the guest is magnetic, which may be an artefact.", "r²SCAN": -2.7, "PBEsol": -2.87, "RPBE": -2.66}, {"member": "Σ5 (310)[001] symmetric tilt boundary", "note": "In r²SCAN, PBEsol and RPBE, on the faces, the cell without the guest is magnetic, and the guest can change its moments.", "r²SCAN": -2.59, "PBEsol": -2.57, "RPBE": -2.42}, {"member": "Σ3 (111)[1-10] symmetric tilt boundary", "note": "A form on the faces that relaxed about 0.5 eV lower isn't counted, since in it the guest and another defect lie apart. A form that counts on the faces moves three or more of the host's atoms by over 0.6 Å in this narrow cell, so its energy may depend on the coverage. In r²SCAN, PBEsol and RPBE, on the faces, the cell without the guest is magnetic, and the guest can change its moments. So its faces are metastable, and the value of a guest that disturbs them is unsure by up to about 0.8 eV. ", "r²SCAN": -3.2, "PBEsol": -3.66, "RPBE": -3.31}], "agreement": {"margin": 0.05, "all methods": {"on_each_member's_sign": {"agree": 3, "disagree": 0}, "on_each_pair's_order": {"agree": 3, "disagree": 0}}, "PBEsol against r²SCAN": {"on_each_member's_sign": {"agree": 3, "disagree": 0}, "on_each_pair's_order": {"agree": 3, "disagree": 0}, "mean_difference": -0.203, "mean_absolute_difference_as_percent_of_the_mean_size": 7.7, "mean_absolute_difference_in_changes_between_members_as_percent_of_their_mean_size": 78.7}, "RPBE against r²SCAN": {"on_each_member's_sign": {"agree": 3, "disagree": 0}, "on_each_pair's_order": {"agree": 3, "disagree": 0}, "mean_difference": 0.0333, "mean_absolute_difference_as_percent_of_the_mean_size": 3.8, "mean_absolute_difference_in_changes_between_members_as_percent_of_their_mean_size": 45.9}}}]}